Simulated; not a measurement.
{"formula": "V6CoAu", "space_group": "Pm-3", "property": "Bader charges", "method": {"name": "r²SCAN, with Bader's analysis of the density", "program": "our DFT code", "known_error": "In our tests on over 100 crystals, our DFT code's and VASP's mean charges of an element differed by 0.01 e in the median, and by about 0.3 e at most, in perchlorates, where our DFT code's match a calculation with all the electrons."}, "notes": ["A Bader charge is not an oxidation state: in a salt it's usually smaller, and in an alloy it also counts how the atoms share the space.", "Our own script averages the atoms' charges, and gives any maximum of the density on a bond between two like atoms of a non-metal or metalloid to those atoms.", "Electrons between the atoms, as in an electride, count as an atom's unless the density has a maximum there.", "The values leave out spin–orbit coupling.", "The remaining notes are on the crystal's structure and ground state.", "r²SCAN puts the magnetic metals Cr, Fe and Co too low in energy beside many of their compounds, so one that has been made can seem unstable, most of all where that element is among its competing phases.", "r²SCAN can give a metal moments that are too large, or that the real one lacks, and can choose the wrong order."], "caution": "The crystal's structure or ground state is in some doubt; see the notes after the results.", "structure": {"cell": {"a": 4.749}, "sites": [["V", "6f", 0.2406, 0, 0.5], ["Co", "1a", 0, 0, 0], ["Au", "1b", 0.5, 0.5, 0.5]], "relaxed_in": "r²SCAN", "starting_structure": "a calculated one from the Open Quantum Materials Database"}, "values": {"mean_charges_e": {"V": 0.59, "Co": -1.45, "Au": -2.09}, "mean_basin_volumes_Å3": {"V": 11.4, "Co": 16.6, "Au": 21.7}}, "ground_state": {"method": "r²SCAN", "program": "our DFT code", "energy_above_hull_meV_per_atom": 50, "magnetic_order": "ferrimagnetic", "kind_of_order_is_decided_in_this_method": false}, "notes_on_the_results": {"notes": ["The remaining notes are on the crystal's structure and ground state.", "The magnetic order is undecided, since the lowest states are too close to rank with confidence.", "In its magnetic order, a distortion shifts atoms by up to 0.02 Å, which is averaged out in the structure that is given."]}, "run_times": {"this_property": ["Our DFT code, r²SCAN single point with Bader charges (8 atoms, 864 k-points, spin-polarised): 87 s on 16 vCPUs (AMD EPYC)."]}}